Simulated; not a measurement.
{"formula": "Ba2Pt2Sn", "space_group": "Immm", "property": "relaxed structure and formation energy", "method": {"name": "r²SCAN", "program": "our DFT code", "known_error": "On alloys and other crystals with few anions or none in our tests, it missed measured formation enthalpies by 0.05 eV per atom and volumes by 1.5% on average. Its competing phases and elements may have used any of our builds. Put on one zero, their energies agreed within 0.13 meV per atom in nine of ten, but about one magnetic run in fifty ended in another state."}, "notes": ["A learned potential took the relaxation's first steps, and DFT finished it. No distortion of lower symmetry was looked for, except any that an order of spins or orbitals brings, so the crystal may be unstable against one.", "The values with spin–orbit coupling rest on a further run, with no atom moved. All the others leave it out. In our tests on six compounds, our DFT code and VASP differed by 0.01 eV per atom on average in the coupling's effect on the formation energy.", "The hull is built from a list of measured and predicted phases of these elements, in the same method. Most of those were relaxed by a learned potential and then loosely by DFT, which in a few left the potential's cell as it was.", "In our tests the cohesive energies of 22 transition metals missed by 0.4 eV per atom on average, and a compound carries its elements' errors in proportion.", "The states at the Fermi level are averaged over about 0.1 eV.", "The formation energy is relative to bcc Ba, fcc Pt and grey Sn.", "Our list of phases has no other structure of this formula, so none was compared.", "r²SCAN puts grey tin, the reference for Sn, about 0.1 eV per atom too far below white tin, the metal (against the real difference in Mehl et al., arXiv:2010.07168). So a metal's formation energy can be about 0.1 eV too high for each Sn atom, as our fit to measured intermetallics also finds, with a wide scatter. That changes its energy above the hull only where elemental Sn is a competing phase."], "values": {"formation_energy_eV_per_atom": -0.852, "energy_above_hull_meV_per_atom": 83, "cohesive_energy_eV_per_atom": 4.59, "band_gap_eV": 0.0, "states_at_fermi_level_per_eV_per_atom": 0.52, "unenhanced_sommerfeld_coefficient_mJ_per_K2_per_mol_of_atoms": 1.23, "density_g_per_cm3": 9.43, "volume_Å3_per_atom": 27.6, "magnetic_order": "none", "formation_energy_with_spin_orbit_eV_per_atom": -0.815, "band_gap_with_spin_orbit_eV": 0.0, "states_at_fermi_level_with_spin_orbit_per_eV_per_atom": 0.53, "dimensions_of_bonding": 3, "is_polar": false, "nearest_neighbours_Å": {"Pt–Sn": 2.79, "Ba–Pt": 3.37}, "neighbours": {"Ba": "6 Pt (4 at 3.37 and 2 at 3.40 Å), 4 Sn (2 at 3.57 and 2 at 3.82 Å) and 5 Ba (4 at 3.90 and 1 at 3.98 Å)", "Pt": "2 Sn at 2.79 Å, 2 Pt at 2.82 and 3.10 Å and 6 Ba (4 at 3.37 and 2 at 3.40 Å)", "Sn": "4 Pt at 2.79 Å and 8 Ba (4 at 3.57 and 4 at 3.82 Å) [icosahedron]"}, "lowest_mixture_of_other_formulas": [{"formula": "BaPtSn", "space_group": "P2_13", "share_of_atoms": 0.6, "formation_energy_eV_per_atom": -0.963, "structure_is_by_analogy": true}, {"formula": "BaPt", "space_group": "P6_3/mmc", "share_of_atoms": 0.4, "formation_energy_eV_per_atom": -0.893, "structure_is_from": "the Materials Project"}], "energy_above_that_mixture_meV_per_atom": 83}, "structure": {"cell": {"a": 4.64, "b": 5.922, "c": 10.047}, "sites": [["Ba", "4i", 0, 0, 0.3018], ["Pt", "4g", 0, 0.2615, 0], ["Sn", "2b", 0, 0.5, 0.5]], "relaxed_in": "r²SCAN", "before_relaxation": {"source": "a calculated one from the Alexandria database", "space_group": "Immm", "cell": {"a": 4.691, "b": 5.96, "c": 10.112}, "sites": [["Ba", "4i", 0, 0, 0.3016], ["Pt", "4g", 0, 0.2637, 0], ["Sn", "2b", 0, 0.5, 0.5]]}}, "notes_on_the_results": {"notes": ["No lower state came from starting with parallel or opposed spins."]}, "run_times": {"relaxation_and_ground_state": ["The learned potential PET-MAD, first guess at the structure, which DFT may not use (5 atoms): 12 s on 4 vCPUs (Intel Xeon).", "Our DFT code, r²SCAN single point, 9 runs: from 5 s (5 atoms, 240 k-points, light settings) to 12 s (10 atoms, 120 k-points, spin-polarised, light settings) on 4 vCPUs (AMD EPYC), summing to 80 s.", "Our DFT code, r²SCAN single point, 2 runs (10 atoms, 120 k-points, spin-polarised, light settings): 6 to 8 s each on 16 vCPUs (Intel Xeon).", "Our DFT code, r²SCAN relaxation (5 atoms, 256 k-points, 6 steps): 13 s on 4 vCPUs (AMD EPYC).", "Our DFT code, r²SCAN single point with band energies (5 atoms, 320 k-points, bands at 270 k-points): 14 s on 4 vCPUs (AMD EPYC).", "Our DFT code, r²SCAN single point with density of states (5 atoms, 135 k-points, 1,080-point k-mesh for the density of states): 17 s on 4 vCPUs (AMD EPYC).", "Our DFT code, r²SCAN+SOC single point with density of states (5 atoms, 135 k-points, 1,080-point k-mesh for the density of states): 23 s on 16 vCPUs (Intel Xeon).", "Together these used 19 vCPU-minutes."]}}